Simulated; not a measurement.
{"formula": "La3BiO6", "space_group": "R-3", "property": "surface energy and band edges", "of": {"face": "(1 0 -1 1)", "terminations": ["O, with La at 0.31 Å beneath it as cut", "O, with La at 0.44 Å beneath it as cut"]}, "method": {"name": "r²SCAN on a slab", "program": "dft"}, "notes": ["The cut breaks 11.8 La–O (2.38 to 2.51 Å) and 2.0 Bi–O (2.37 Å) bonds per nm², for the two new faces together.", "The slab's two sides differ, so its energy and stress are their means, and any pair of numbers is in the order of the terminations.", "The slab is bare and stoichiometric. A learned potential (PET-OMat) chose its cut.", "The values leave out spin–orbit coupling.", "The remaining notes are on the crystal's structure and ground state.", "With spin–orbit coupling a gap in r²SCAN is usually too narrow, so it needn't be nearer the real one than the gap without."], "caution": "Some of these results are doubtful; see the notes after them.", "values": {"mean_surface_energy_J_per_m2": null, "ionisation_energy_eV": null, "electron_affinity_eV": null}, "structure": {"cell": {"a": 10.253, "c": 11.95}, "sites": [["La", "18f", 0.0389, 0.2656, 0.2087], ["Bi", "3a", 0, 0, 0], ["Bi", "3b", 0, 0, 0.5], ["O", "18f", 0.028, 0.1879, 0.8713], ["O", "18f", 0.0287, 0.2192, 0.4045]], "relaxed_in": "r²SCAN", "starting_structure": "a calculated one from the Alexandria database", "slab": {"atoms": 60, "thickness_A": 21.4, "surface_cell": {"a": 7.14, "b": 7.14, "gamma": 91.9}}}, "ground_state": {"method": "r²SCAN", "program": "dft", "energy_above_hull_meV_per_atom": 56, "magnetic_order": "none"}, "notes_on_the_results": {"notes": ["As cut, the slab has an electric field inside, from a polar cut or from charge that passes between its sides, and it wasn't relaxed. Another termination of this face needn't have one. Such a field tilts a slab's levels, and makes its energy depend on its thickness. So its figures are unreliable, and none is given as a value.", "The remaining notes are on the crystal's structure and ground state.", "Without spin–orbit coupling, a wide gap in r²SCAN of an oxide of Bi is typically within about 10% of the measured edge of absorption."], "on_the_method": {"known_error": "None applies, since it gives no value."}}, "run_times": {"this_property": ["The learned potential PET-OMat, first guess at the structure, which DFT may not use (20 atoms): 9 s on 4 vCPUs (AMD EPYC).", "The learned potential PET-OMat, screening and relaxations of candidate slabs, 4 runs (at most 128 atoms): from 2.3 min (1 face) to 7.1 min (14 faces) on 16 vCPUs (AMD EPYC), summing to 14 min.", "r²SCAN relaxation in a fixed cell, 4 runs (cell with vacuum): from 2.0 min (80 atoms, 6 k-points, 9 steps) to 4.5 min (160 atoms, 3 k-points, 11 steps) on 16 vCPUs (AMD EPYC), summing to 12 min.", "r²SCAN single point, 12 runs: from 12 s (40 atoms, 24 k-points) to 11 min (120 atoms, 32 k-points, cell with vacuum) on 16 vCPUs, summing to 32 min.", "r²SCAN single point, 3 runs (20 atoms): from 11 s (33 k-points) to 35 s (52 k-points) on 4 vCPUs, summing to 67 s.", "r²SCAN single point with band energies (160 atoms, 3 k-points, bands at 11 k-points, cell with vacuum): 4.9 min on 16 vCPUs (AMD EPYC).", "r²SCAN single point with band energies (20 atoms, 3×3×3 k-mesh, bands at 1 k-point): 11 s on 4 vCPUs (AMD EPYC).", "HSE06 single point with band energies (20 atoms, 3×3×3 k-mesh, bands at 2 k-points): 28 s on 16 vCPUs (AMD EPYC).", "HSE06 single point (100 atoms, 2 k-points, cell with vacuum): 43 min on 32 vCPUs (AMD EPYC).", "Together these used 40 vCPU-hours.", "These runs were for 5 cuts of its faces together."]}}